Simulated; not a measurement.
{"series": "Loss of a proton from M(V) with 1 × catecholate, at a net charge of −1", "what_changes": "the element M", "about": "These values are gathered from the members' own records, and the series may have further members that aren't given here. A pair of members is compared in the methods that have both. The methods disagree on it if two put it in opposite orders, each by more than any stated margin, and it's otherwise too close to tell if one is within that margin. Signs are counted likewise. A percentage is null where the mean size is within the margin. Agreement between methods doesn't show that they're right.", "quantities": [{"quantity": "pKa, with 12 outer waters", "methods_and_checks": ["Single points in def2-TZVPD and SMD water, with any CCSD(T) in a local approximation (DLPNO) and near its basis limit, on B3LYP-D4's structures and vibrations of the lowest forms that a learned potential proposed, at 25 °C. Any CCSD(T) has ωB97M-V's outer waters. All methods share their arrangements, which scatter by about 6 kJ/mol a solute, so small differences between members may be chance. Against 183 pKa values of complexes and oxoacids that were measured, or follow from measured constants, ωB97M-V's values with 12 outer waters were 1.6 powers of ten off on average (26% of their mean size), with a mean error of −0.3. The other methods' average misses were: PBE0-D3(BJ) 2.2, r²SCAN-D4 2.6, CCSD(T) 2.1 (on 81). Between like-charged cases that differ only in the ion or the ligand, the 1548 changes were off by 55% of their measured mean size, and 90% of the 1221 of a power of ten or more had the right sign. Within one oxidation state, the 563 changes were off by 80% of their measured mean size, and 85% of the 362 of a power of ten or more had the right sign. The check of ωB97M-V, whose marks were 2 powers of ten, 50% and 85%, was missed. ", {"for": ["Ta"], "about": "The local approximation can err more for a metal's oxo ions than for other species. On seven such reactions it was within 0.04 eV of canonical CCSD(T) for four, and off by 1.0, 2.2 and 2.3 powers of ten for the rest, the last being for HMnO₄'s pKa with no outer waters, which it puts at −2.0 against the canonical −4.3 (about 50% off)."}], "members": [{"member": "As", "note": "[As(C₆H₄O₂)(OH)₄]⁻ ⇌ [AsO₃(C₆H₅O₂)]²⁻ + H₂O + H⁺.", "ωB97M-V": 9.2, "PBE0-D3(BJ)": 6.0, "r²SCAN-D4": 9.0, "CCSD(T)": 3.9}, {"member": "Ta", "note": "[TaO(C₆H₄O₂)(OH)₂(H₂O)]⁻ ⇌ [TaO(C₆H₄O₂)(OH)₃]²⁻ + H⁺.", "ωB97M-V": 7.0, "PBE0-D3(BJ)": 6.9, "r²SCAN-D4": 6.0, "CCSD(T)": 8.2}], "agreement": {"margin": 0.5, "all methods": {"on_each_member's_sign": {"agree": 2, "disagree": 0}, "on_each_pair's_order": {"agree": 0, "disagree": 1}}, "PBE0-D3(BJ) against ωB97M-V": {"on_each_member's_sign": {"agree": 2, "disagree": 0}, "on_each_pair's_order": {"agree": 0, "disagree": 1}, "mean_difference": -1.65, "mean_absolute_difference_as_percent_of_the_mean_size": 20.4, "mean_absolute_difference_in_changes_between_members_as_percent_of_their_mean_size": 140.9}, "r²SCAN-D4 against ωB97M-V": {"on_each_member's_sign": {"agree": 2, "disagree": 0}, "on_each_pair's_order": {"agree": 1, "disagree": 0}, "mean_difference": -0.6, "mean_absolute_difference_as_percent_of_the_mean_size": 7.4, "mean_absolute_difference_in_changes_between_members_as_percent_of_their_mean_size": 36.4}, "CCSD(T) against ωB97M-V": {"on_each_member's_sign": {"agree": 2, "disagree": 0}, "on_each_pair's_order": {"agree": 0, "disagree": 1}, "mean_difference": -2.05, "mean_absolute_difference_as_percent_of_the_mean_size": 40.1, "mean_absolute_difference_in_changes_between_members_as_percent_of_their_mean_size": 295.5}}}, {"quantity": "pKa, with no outer waters", "methods_and_checks": ["Single points in def2-TZVPD and SMD water, with any CCSD(T) in a local approximation (DLPNO) and near its basis limit, on B3LYP-D4's structures and vibrations of the lowest forms that a learned potential proposed, at 25 °C. Each species' form was chosen by ωB97M-V, allowing for outer waters, and so needn't be its lowest without them, or in another method. Against 184 pKa values of complexes and oxoacids that were measured, or follow from measured constants, ωB97M-V's values with no outer waters were 3.7 powers of ten off on average (61% of their mean size), with a mean error of −1.6. The other methods' average misses were: PBE0-D3(BJ) 3.7, r²SCAN-D4 3.6, LC-ωPBE-D3(BJ) 3.8, CCSD(T) 4.3 (on 98). Between like-charged cases that differ only in the ion or the ligand, the 1583 changes were off by 91% of their measured mean size, and 87% of the 1256 of a power of ten or more had the right sign. Within one oxidation state, the 564 changes were off by 118% of their measured mean size, and 85% of the 363 of a power of ten or more had the right sign. The check of ωB97M-V, whose marks were 2 powers of ten, 50% and 85%, was missed. ", {"for": ["Ta"], "about": "The local approximation can err more for a metal's oxo ions than for other species. On seven such reactions it was within 0.04 eV of canonical CCSD(T) for four, and off by 1.0, 2.2 and 2.3 powers of ten for the rest, the last being for HMnO₄'s pKa with no outer waters, which it puts at −2.0 against the canonical −4.3 (about 50% off)."}], "members": [{"member": "As", "note": "[As(C₆H₄O₂)(OH)₄]⁻ ⇌ [AsO₃(C₆H₅O₂)]²⁻ + H₂O + H⁺.", "ωB97M-V": 11.7, "PBE0-D3(BJ)": 13.2, "r²SCAN-D4": 14.2, "LC-ωPBE-D3(BJ)": 13.7, "CCSD(T)": 8.1}, {"member": "Ta", "note": "[TaO(C₆H₄O₂)(OH)₂(H₂O)]⁻ ⇌ [TaO(C₆H₄O₂)(OH)₃]²⁻ + H⁺.", "ωB97M-V": 10.1, "PBE0-D3(BJ)": 13.1, "r²SCAN-D4": 11.7, "LC-ωPBE-D3(BJ)": 12.8, "CCSD(T)": 13.0}], "agreement": {"margin": 0.5, "all methods": {"on_each_member's_sign": {"agree": 2, "disagree": 0}, "on_each_pair's_order": {"agree": 0, "disagree": 1}}, "PBE0-D3(BJ) against ωB97M-V": {"on_each_member's_sign": {"agree": 2, "disagree": 0}, "on_each_pair's_order": {"agree": 0, "disagree": 0, "too_close_to_tell": 1}, "mean_difference": 2.25, "mean_absolute_difference_as_percent_of_the_mean_size": 20.6, "mean_absolute_difference_in_changes_between_members_as_percent_of_their_mean_size": 93.8}, "r²SCAN-D4 against ωB97M-V": {"on_each_member's_sign": {"agree": 2, "disagree": 0}, "on_each_pair's_order": {"agree": 1, "disagree": 0}, "mean_difference": 2.05, "mean_absolute_difference_as_percent_of_the_mean_size": 18.8, "mean_absolute_difference_in_changes_between_members_as_percent_of_their_mean_size": 56.3}, "LC-ωPBE-D3(BJ) against ωB97M-V": {"on_each_member's_sign": {"agree": 2, "disagree": 0}, "on_each_pair's_order": {"agree": 1, "disagree": 0}, "mean_difference": 2.35, "mean_absolute_difference_as_percent_of_the_mean_size": 21.6, "mean_absolute_difference_in_changes_between_members_as_percent_of_their_mean_size": 43.8}, "CCSD(T) against ωB97M-V": {"on_each_member's_sign": {"agree": 2, "disagree": 0}, "on_each_pair's_order": {"agree": 0, "disagree": 1}, "mean_difference": -0.35, "mean_absolute_difference_as_percent_of_the_mean_size": 29.8, "mean_absolute_difference_in_changes_between_members_as_percent_of_their_mean_size": 406.3}}}]}